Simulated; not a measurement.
{"formula": "CaPt3O6", "space_group": "Cmmm", "property": "phonon spectrum", "method": {"name": "harmonic phonons by finite displacements in r²SCAN", "program": "The DFT code for the forces and phonopy 4.13 for the interpolation, with our own scripts for the force constants and sums", "known_error": "In our tests of r²SCAN on insulators without moments, the highest optical frequency at Γ, without any longitudinal shift, was typically 1.3% from the measured one (91 crystals) and the entropy at 298 K 1.2% (62), with nine in ten within about 6 and 4%, but one soft polar mode was 30% too low."}, "notes": ["The force constants are from frozen waves at 8 distinct wavevectors, on a superlattice that is at least 12 Å across.", "The LO–TO splitting is from Born charges and ε∞ found by perturbation theory with r²SCAN.", "The optical frequencies at Γ are without the shift of the longitudinal modes.", "The sums over the modes are given whether or not the crystal survives to each temperature, and leave out anharmonicity and thermal expansion.", "An instability between the calculated wavevectors could be missed, as could a weak one to a uniform strain.", "The Debye temperature is that of a Debye spectrum with the same mean frequency, and can lie far from the usual one, which rests on the sound waves.", "The dispersion's lines are in the reciprocal axes of the conventional cell, and run from Γ up to the wave that doubles the primitive cell. A point with * is interpolated, which is least sure for the lowest branches, and can make a real mode imaginary. At ζ = 0 the longitudinal modes have their shift for that direction.", "Wavevectors q are in the reciprocal axes of the conventional cell. After ≡ comes the shortest equivalent one.", "The values leave out spin–orbit coupling."], "caution": "The crystal's structure or ground state is in some doubt; see the notes after the results.", "values": {"has_imaginary_modes": false, "highest_frequency_cm-1": 718, "optical_frequencies_at_gamma_cm-1": [123, 132, 136, 145, 165, 179, 222, 230, 287, 309, 337, 376, 388, 461, 501, 502, 510, 521, 573, 585, 592, 614, 645, 656, 666, 678, 680], "highest_longitudinal_frequency_at_gamma_cm-1": 685, "frequencies_at_zone_boundary_cm-1": {"q = (1/2, 1/2, 0)": [60, 81, 84, 89, 134, 137, 156, 166, 170, 197, 218, 273, 339, 349, 359, 404, 462, 474, 504, 512, 519, 546, 566, 589, 636, 658, 665, 666, 672, 695], "q = (1, 0, 0) ≡ (0, 1, 0)": [62, 84, 106, 106, 124, 138, 147, 154, 167, 204, 211, 249, 340, 361, 373, 433, 438, 477, 508, 515, 521, 542, 550, 612, 614, 638, 645, 669, 681, 700], "q = (1, 0, 1/2)": [95, 114, 147, 154, 166, 169, 178, 182, 224, 259, 265, 330, 336, 339, 401, 445, 476, 476, 504, 514, 522, 542, 554, 577, 606, 618, 630, 655, 679, 696], "q = (0, 0, 1/2)": [98, 129, 147, 155, 155, 174, 178, 188, 226, 242, 250, 313, 324, 410, 423, 427, 432, 475, 476, 495, 496, 550, 560, 572, 590, 612, 620, 651, 697, 718], "q = (1/2, 1/2, 1/2)": [113, 136, 140, 149, 162, 165, 187, 187, 200, 245, 263, 329, 329, 374, 415, 426, 461, 473, 501, 503, 507, 523, 551, 558, 600, 617, 651, 655, 689, 709]}, "dispersion_cm-1": {"(ζ, 0, 0)": {"ζ = 0": [0, 0, 0, 123, 132, 141, 145, 172, 179, 224, 230, 287, 309, 337, 376, 388, 461, 501, 504, 510, 521, 573, 585, 592, 645, 656, 658, 666, 680, 685], "ζ = 1/2*": [60, 68, 93, 114, 126, 129, 132, 169, 190, 204, 210, 273, 340, 343, 358, 412, 454, 479, 501, 514, 515, 565, 567, 577, 635, 658, 658, 674, 675, 694], "ζ = 1": [62, 84, 106, 106, 124, 138, 147, 154, 167, 204, 211, 249, 340, 361, 373, 433, 438, 477, 508, 515, 521, 542, 550, 612, 614, 638, 645, 669, 681, 700]}, "(0, ζ, 0)": {"ζ = 0": [0, 0, 0, 123, 132, 136, 153, 165, 179, 222, 231, 299, 309, 337, 376, 388, 461, 501, 502, 510, 521, 583, 585, 592, 614, 645, 666, 669, 678, 680], "ζ = 1/2*": [31, 54, 93, 115, 127, 132, 150, 157, 165, 213, 222, 278, 323, 371, 374, 380, 469, 483, 507, 511, 512, 568, 573, 600, 613, 645, 650, 667, 680, 694], "ζ = 1": [62, 84, 106, 106, 124, 138, 147, 154, 167, 204, 211, 249, 340, 361, 373, 433, 438, 477, 508, 515, 521, 542, 550, 612, 614, 638, 645, 669, 681, 700]}, "(0, 0, ζ)": {"ζ = 0": [0, 0, 0, 123, 136, 144, 145, 165, 179, 222, 230, 287, 309, 337, 384, 388, 461, 501, 502, 510, 521, 573, 585, 614, 631, 645, 656, 666, 678, 680], "ζ = 1/4*": [57, 68, 111, 145, 155, 159, 178, 190, 205, 221, 242, 253, 338, 381, 395, 435, 451, 469, 504, 507, 508, 574, 574, 595, 618, 619, 640, 650, 680, 699], "ζ = 1/2": [98, 129, 147, 155, 155, 174, 178, 188, 226, 242, 250, 313, 324, 410, 423, 427, 432, 475, 476, 495, 496, 550, 560, 572, 590, 612, 620, 651, 697, 718]}}, "density_of_states": {"bin_width_cm-1": 40, "percent_of_modes": [0, 2, 6, 11, 9, 6, 4, 1, 5, 5, 4, 6, 9, 6, 6, 6, 10, 4]}, "mean_frequency_cm-1": 387, "mean_frequency_by_element_cm-1": {"Ca": 230, "Pt": 185, "O": 515}, "debye_temperature_of_the_mean_frequency_K": 743, "widest_gap_cm-1": 0, "zero_point_energy_meV_per_atom": 72.1, "vibrational_free_energy_meV_per_atom": {"50 K": 72, "100 K": 71, "200 K": 62, "298 K": 47, "600 K": -33, "1000 K": -195}, "vibrational_entropy_J_per_K_mol_atoms": {"50 K": 1.1, "100 K": 4.3, "200 K": 11.4, "298 K": 17.8, "600 K": 32.5, "1000 K": 44.5}, "isochoric_heat_capacity_J_per_K_mol_atoms": {"50 K": 2.6, "100 K": 7.0, "200 K": 14.0, "298 K": 18.3, "600 K": 22.9, "1000 K": 24.1}, "isochoric_specific_heat_at_298_K_J_per_g_K": 0.253, "mean_on_site_force_constant_N_per_m": {"Ca": 143, "Pt": 550, "O": 267}, "rms_displacement_along_one_axis_at_298_K_Å": {"Ca": 0.079, "Pt": 0.051, "O": 0.068}, "rms_displacement_along_one_axis_at_0_K_Å": {"Ca": 0.046, "Pt": 0.025, "O": 0.049}, "rms_displacement_by_axis_at_298_K_Å": {"Ca": {"a": 0.093, "b": 0.072, "c": 0.068}, "Pt": {"a": 0.049, "b": 0.051, "c": 0.054}, "O": {"a": 0.065, "b": 0.066, "c": 0.072}}}, "structure": {"cell": {"a": 7.228, "b": 10.181, "c": 3.228}, "sites": [["Ca", "2a", 0, 0, 0], ["Pt", "2b", 0.5, 0, 0], ["Pt", "4f", 0.25, 0.25, 0.5], ["O", "4j", 0, 0.1625, 0.5], ["O", "8p", 0.2059, 0.3699, 0]], "relaxed_in": "r²SCAN", "starting_structure": "a calculated one, made by putting other elements into a structure from the Materials Project or the Crystallography Open Database and relaxing it with the learned potential PET-OMat"}, "ground_state": {"method": "r²SCAN", "program": "dft", "energy_above_hull_meV_per_atom": 0, "magnetic_order": "none"}, "notes_on_the_results": {"notes": ["The zone's boundary is listed only where a wave doubles the cell. The softest mode there has 73% of its kinetic energy on Pt and 18% on O, and moves the atoms mostly along c.", "The spectrum has no gap wider than 6 cm⁻¹.", "The remaining notes are on the crystal's structure and ground state.", "In r²SCAN, a gap as narrow as this crystal's is often half the real one, or less."]}, "run_times": {"this_property": ["r²SCAN single point (10 atoms, 512 k-points): 16 s on 4 vCPUs (AMD EPYC).", "r²SCAN single point, 65 runs: from 14 s (10 atoms, 512 k-points) to 87 s (40 atoms, 128 k-points) on 16 vCPUs (AMD EPYC), summing to 39 min.", "r²SCAN DFPT permittivity and Born charges with their ground state (10 atoms, 300 k-points, 684-point k-mesh for the density and further k-points of its own for the field's response): 53 s on 16 vCPUs (AMD EPYC).", "phonopy, phonon spectrum and thermal properties from given force constants (10 atoms): 2 s on 4 vCPUs (AMD EPYC).", "phonopy, phonon density of states from given force constants (10 atoms): 2 s on 4 vCPUs (AMD EPYC).", "phonopy, phonon dispersion from given force constants (10 atoms): 1 s on 4 vCPUs (AMD EPYC).", "Together these used 11 vCPU-hours."]}}